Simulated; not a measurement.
{"material": "amorphous SiO₂/largely crystalline HfO₂ with an oxide layer of 50% Mg and 50% Zr", "family": "dipole layers between amorphous silica and largely crystalline hafnia", "design": {"dopant": "Zr", "codopant": "Mg", "share": 50}, "added_cations_1e14_per_cm2": {"Mg": 3.63, "Zr": 3.63}, "method": "Learned potentials made this structure. NEP89 quenched the two films, and PET-MAD relaxed them, and then, with every mass set to 25 u, melted the middle of the stack at 5000 K, held it at 3200 K for 4.5 ps, cooled it to 1400 K in 9 ps and then to 100 K, and relaxed it. r²SCAN at 500 eV (PAW, Γ point, dipole correction) then relaxed it for up to 12 steps, towards 0.12 eV/Å. Atoms tagged 0 stayed where the potentials put them, and those tagged 2 moved as one body. The undoped stacks' and crystalline oxides' values were calculated beforehand in the DFT code, with the same PAW files. A threshold shift is the vacuum step of a blank, which is the same stack with a layer of HfO₂, less this stack's.", "check_against_measurements": "This method missed its check: for six elements, differences between mean shifts were 0.32 V off, where 0.25 was allowed and predicting no change gives 0.44. That supports a large change's direction, and not its size. The other quantities are unchecked. No measured shift was compared for Zr.", "limits": "There is no silicon channel, gate metal or fixed charge, and the layer was put at the interface by hand. The potentials have no explicit long-range electrostatics. PET-MAD's energies favour large dipoles more than r²SCAN's do, so it probably exaggerates differences between layers. The slab's free faces can set its gap. The melt's height is fixed by an assumed volume for each oxide, which the added thickness mostly repeats.", "note": "This is one small glass. Its step scatters from glass to glass by 0.6 to 1.2 V, depending on the layer, so only the mean of many is a prediction. A state's shares are as the DFT code divides it among the atoms, and another division would give other shares.", "zero_of_the_shifts": "The blank only adds HfO₂ to HfO₂, which should shift nothing, yet its vacuum step lies 0.26 ± 0.05 V from that of the stack with no layer, for an unknown cause. So the zero of these shifts is unsure by about that much, and those from the blank were mostly more negative than the measured ones. This layer's mean shift is negative from the blank and positive from the stack with no layer, so the calculation doesn't show which way it moves a threshold.", "threshold_shift_of_all_cells_V": {"mean": -0.186, "standard_error": 0.068, "cells": 127, "mean_from_the_stack_with_no_layer": 0.075}, "r2SCAN": {"vacuum_step_hafnia_less_silica_eV": -0.71, "slab_gap_eV": 4.166, "highest_filled_state_shares": {"Si": 0.0, "O": 0.95, "Hf": 0.03, "Mg": 0.0, "Zr": 0.02}, "lowest_empty_state_shares": {"Si": 0.0, "O": 0.43, "Hf": 0.57, "Mg": 0.0, "Zr": 0.0}, "threshold_shift_V": -1.143, "largest_force_left_eV_per_angstrom": 0.06, "dopants": {"Mg": {"effective_coordination_number": 4.19, "oxygen_bond_angstrom": 1.999, "share_of_its_oxygens_on_Si": 0.46, "share_of_its_oxygens_on_Hf": 0.54}, "Zr": {"effective_coordination_number": 4.94, "oxygen_bond_angstrom": 2.062, "share_of_its_oxygens_on_Si": 0.22, "share_of_its_oxygens_on_Hf": 0.61}}, "Si_O_Si_bridges": 44, "oxygens_on_one_Si": 7, "O_O_bonds": 0}, "structure_from_the_learned_potentials": {"cell_angstrom": [10.5, 10.5, 29.0], "elements": "Si Si Si O O O O O Si O O O O O O O O O Si O Si O O O Si O O O O O Si O Si O O Si Si O Si Si Si O O O Si O O O Si O O Si O Si Si O O O O O O O O Si O O O Si Si O Si Si Hf O O Hf Hf O Hf O O O O O O Hf O Hf O Hf Hf O O Hf Hf O O O O Hf O O Hf O O O O Hf Hf Hf O Hf O O O O O Hf O O O O O Hf O Hf Hf O Hf O O O Hf O Hf O O O O O Hf O O O Mg Mg O O O Zr O Mg O O Zr O O Zr O O O Zr Mg O", "tags": "10100011001001011011010010101011010110001111011001101101000110010101100012212221222112122222121212221112112111221111212111212122111122222121112111111111111111111111", "positions_angstrom": [[5.095, 6.624, 11.295], [5.356, 6.507, 6.101], [5.556, 1.61, 9.404], [4.18, 5.397, 5.94], [1.628, 4.806, 5.869], [1.114, 8.47, 8.036], [4.98, 2.573, 10.565], [2.789, 6.705, 14.941], [8.049, 5.33, 6.313], [6.78, 2.412, 8.766], [6.881, 9.147, 12.053], [6.089, 2.103, 6.249], [2.906, 4.525, 8.165], [0.767, 1.112, 11.184], [0.042, 10.028, 6.237], [7.855, 3.436, 11.771], [4.053, 7.079, 12.492], [6.75, 5.894, 5.508], [3.075, 5.556, 9.415], [6.442, 6.228, 12.059], [1.043, 8.726, 6.443], [5.346, 7.777, 10.132], [2.514, 9.02, 5.884], [9.442, 9.755, 8.569], [0.637, 1.968, 9.623], [4.476, 9.098, 7.788], [6.232, 1.167, 12.446], [7.927, 3.803, 6.822], [10.369, 9.965, 12.963], [8.487, 1.21, 7.018], [9.058, 3.996, 10.944], [1.795, 3.349, 12.19], [0.017, 8.71, 9.193], [10.137, 4.791, 11.955], [3.513, 2.834, 6.228], [2.261, 2.016, 11.467], [9.871, 0.815, 12.272], [0.571, 7.324, 5.783], [4.574, 1.642, 6.601], [4.758, 7.742, 8.622], [5.049, 2.29, 12.165], [2.224, 2.298, 9.842], [6.17, 0.254, 10.042], [5.508, 3.45, 13.151], [0.358, 5.767, 6.222], [10.006, 2.988, 10.045], [0.624, 9.012, 10.662], [5.62, 6.753, 7.684], [9.351, 6.058, 8.748], [1.716, 5.372, 10.334], [8.688, 5.067, 9.811], [4.083, 9.208, 6.207], [4.314, 5.398, 10.478], [1.26, 4.814, 11.778], [9.804, 0.37, 7.441], [9.652, 7.402, 9.523], [4.896, 7.964, 5.482], [0.142, 5.61, 7.843], [4.504, 1.344, 8.206], [8.573, 0.566, 11.311], [1.855, 5.645, 12.998], [0.369, 1.413, 8.145], [4.37, 0.25, 5.783], [2.699, 7.011, 13.362], [9.456, 5.36, 5.487], [1.766, 8.238, 12.91], [3.315, 7.041, 8.788], [0.332, 8.582, 12.248], [6.997, 0.052, 11.44], [8.207, 6.273, 7.634], [3.06, 4.377, 6.541], [7.349, 2.369, 7.23], [4.205, 4.178, 19.656], [9.968, 5.342, 23.462], [6.471, 8.148, 23.517], [8.258, 5.69, 19.094], [1.221, 9.3, 23.086], [9.97, 0.092, 23.463], [8.219, 4.049, 23.091], [8.03, 0.166, 18.171], [1.22, 7.83, 21.695], [1.218, 5.305, 21.504], [2.968, 5.342, 23.457], [6.555, 6.656, 19.927], [10.129, 4.579, 18.424], [2.97, 1.466, 21.987], [8.024, 5.421, 17.046], [8.222, 9.299, 23.09], [6.467, 2.899, 23.518], [6.469, 1.463, 21.992], [1.219, 4.05, 23.085], [8.217, 2.578, 21.704], [10.036, 2.017, 19.805], [2.97, 6.716, 21.987], [8.172, 2.145, 19.103], [4.728, 0.055, 21.505], [6.014, 9.23, 19.531], [2.971, 8.152, 23.513], [4.725, 5.306, 21.506], [4.72, 4.049, 23.088], [3.648, 9.319, 18.678], [2.919, 1.239, 19.891], [1.193, 6.004, 19.128], [8.22, 7.829, 21.701], [2.258, 4.032, 19.264], [1.166, 0.661, 18.005], [8.219, 5.302, 21.507], [6.974, 7.083, 16.215], [1.987, 4.809, 15.646], [1.369, 9.778, 19.33], [4.722, 7.83, 21.699], [9.967, 1.463, 21.99], [3.115, 6.573, 19.897], [6.491, 1.397, 19.96], [2.86, 9.268, 15.783], [3.58, 3.645, 15.763], [8.219, 0.053, 21.508], [9.405, 4.112, 16.391], [6.469, 5.34, 23.464], [9.898, 6.629, 19.915], [4.741, 2.712, 18.492], [5.115, 7.536, 17.226], [1.218, 0.055, 21.503], [8.1, 9.111, 19.397], [9.973, 8.151, 23.513], [4.856, 7.526, 19.184], [4.723, 9.3, 23.088], [1.217, 2.578, 21.696], [1.039, 2.556, 18.523], [8.574, 2.391, 17.121], [5.298, 0.582, 17.283], [9.993, 9.486, 19.758], [6.471, 6.713, 21.991], [4.72, 2.58, 21.698], [9.969, 6.714, 21.989], [6.47, 0.09, 23.466], [2.971, 0.092, 23.456], [8.019, 7.679, 18.005], [2.968, 2.902, 23.511], [6.506, 9.17, 15.805], [4.762, 0.57, 19.269], [6.395, 2.418, 15.596], [9.97, 2.901, 23.515], [7.378, 3.922, 19.236], [1.999, 7.736, 16.551], [7.742, 7.668, 12.652], [8.302, 4.165, 14.52], [7.806, 6.823, 14.41], [1.285, 7.971, 18.395], [4.531, 9.368, 16.6], [0.875, 3.262, 16.618], [6.449, 5.189, 13.766], [3.545, 1.509, 12.274], [0.079, 5.312, 15.189], [5.273, 3.821, 16.637], [4.902, 5.294, 18.294], [1.967, 5.853, 17.251], [7.684, 2.45, 13.692], [9.733, 7.446, 12.518], [5.787, 5.496, 15.593], [9.734, 2.128, 13.117], [7.236, 0.639, 16.29], [9.452, 5.803, 13.732], [8.113, 0.711, 14.567]]}, "structure_after_r2SCAN": {"cell_angstrom": [10.5, 10.5, 29.0], "elements": "Si Si Si O O O O O Si O O O O O O O O O Si O Si O O O Si O O O O O Si O Si O O Si Si O Si Si Si O O O Si O O O Si O O Si O Si Si O O O O O O O O Si O O O Si Si O Si Si Hf O O Hf Hf O Hf O O O O O O Hf O Hf O Hf Hf O O Hf Hf O O O O Hf O O Hf O O O O Hf Hf Hf O Hf O O O O O Hf O O O O O Hf O Hf Hf O Hf O O O Hf O Hf O O O O O Hf O O O Mg Mg O O O Zr O Mg O O Zr O O Zr O O O Zr Mg O", "tags": "10100011001001011011010010101011010110001111011001101101000110010101100012212221222112122222121212221112112111221111212111212122111122222121112111111111111111111111", "positions_angstrom": [[5.115, 6.646, 11.268], [5.356, 6.507, 6.101], [5.551, 1.621, 9.408], [4.18, 5.397, 5.94], [1.628, 4.806, 5.869], [1.114, 8.47, 8.036], [4.965, 2.594, 10.552], [2.8, 6.761, 14.871], [8.049, 5.33, 6.313], [6.78, 2.412, 8.766], [6.87, 9.2, 12.085], [6.089, 2.103, 6.249], [2.906, 4.525, 8.165], [0.774, 1.155, 11.192], [0.042, 10.028, 6.237], [7.851, 3.432, 11.708], [4.105, 7.128, 12.469], [6.75, 5.894, 5.508], [3.076, 5.559, 9.408], [6.492, 6.26, 11.977], [1.043, 8.726, 6.443], [5.356, 7.802, 10.115], [2.514, 9.02, 5.884], [9.442, 9.755, 8.569], [0.654, 1.976, 9.617], [4.476, 9.098, 7.788], [6.226, 1.233, 12.456], [7.927, 3.803, 6.822], [10.392, 10.018, 12.964], [8.487, 1.21, 7.018], [9.069, 3.997, 10.912], [1.821, 3.423, 12.148], [0.017, 8.71, 9.193], [10.133, 4.824, 11.904], [3.513, 2.834, 6.228], [2.264, 2.062, 11.465], [9.87, 0.868, 12.294], [0.571, 7.324, 5.783], [4.574, 1.642, 6.601], [4.758, 7.742, 8.622], [5.044, 2.35, 12.16], [2.236, 2.31, 9.832], [6.17, 0.281, 10.065], [5.505, 3.541, 13.103], [0.358, 5.767, 6.222], [10.017, 3.001, 10.005], [0.639, 9.063, 10.636], [5.62, 6.753, 7.684], [9.351, 6.058, 8.748], [1.689, 5.384, 10.264], [8.675, 5.061, 9.785], [4.083, 9.208, 6.207], [4.309, 5.415, 10.476], [1.252, 4.87, 11.728], [9.804, 0.37, 7.441], [9.658, 7.401, 9.528], [4.896, 7.964, 5.482], [0.142, 5.61, 7.843], [4.504, 1.344, 8.206], [8.573, 0.601, 11.334], [1.846, 5.772, 12.879], [0.369, 1.413, 8.145], [4.37, 0.25, 5.783], [2.726, 7.082, 13.304], [9.456, 5.36, 5.487], [1.836, 8.348, 12.858], [3.315, 7.041, 8.788], [0.381, 8.653, 12.228], [6.988, 0.106, 11.472], [8.207, 6.273, 7.634], [3.06, 4.377, 6.541], [7.349, 2.369, 7.23], [4.268, 4.366, 19.574], [10.021, 5.621, 23.334], [6.524, 8.428, 23.389], [8.306, 5.875, 18.963], [1.275, 9.579, 22.958], [10.023, 0.371, 23.335], [8.272, 4.328, 22.963], [8.061, 0.296, 18.094], [1.273, 8.109, 21.568], [1.271, 5.584, 21.376], [3.022, 5.621, 23.33], [6.675, 7.0, 19.791], [10.122, 4.955, 18.25], [3.023, 1.745, 21.86], [7.944, 5.506, 16.927], [8.275, 9.578, 22.963], [6.52, 3.178, 23.39], [6.522, 1.742, 21.865], [1.272, 4.329, 22.958], [8.27, 2.857, 21.576], [10.143, 2.234, 19.679], [3.024, 6.995, 21.86], [8.256, 2.268, 19.004], [4.781, 0.334, 21.377], [6.052, 9.478, 19.396], [3.024, 8.431, 23.385], [4.778, 5.585, 21.378], [4.773, 4.329, 22.96], [3.682, 9.519, 18.583], [2.973, 1.603, 19.73], [1.212, 6.174, 19.035], [8.274, 8.108, 21.574], [2.324, 4.262, 19.205], [1.243, 0.696, 17.938], [8.272, 5.582, 21.38], [6.983, 7.248, 16.089], [2.062, 4.86, 15.678], [1.339, 9.812, 19.264], [4.775, 8.109, 21.572], [10.021, 1.743, 21.863], [3.132, 6.865, 19.786], [6.525, 1.625, 19.838], [2.865, 9.385, 15.655], [3.708, 3.78, 15.764], [8.272, 0.332, 21.38], [9.456, 4.257, 16.375], [6.522, 5.619, 23.337], [9.912, 6.885, 19.812], [4.831, 2.934, 18.38], [5.12, 7.73, 17.117], [1.271, 0.334, 21.376], [8.101, 9.178, 19.279], [10.026, 8.43, 23.386], [4.877, 7.749, 19.069], [4.776, 9.579, 22.961], [1.271, 2.858, 21.569], [1.291, 2.554, 18.55], [8.643, 2.523, 17.039], [5.323, 0.758, 17.159], [9.976, 9.667, 19.69], [6.524, 6.992, 21.864], [4.773, 2.859, 21.57], [10.022, 6.994, 21.862], [6.523, 0.369, 23.339], [3.024, 0.371, 23.328], [8.104, 7.838, 17.8], [3.021, 3.181, 23.384], [6.515, 9.334, 15.699], [4.821, 0.783, 19.131], [6.478, 2.57, 15.529], [10.023, 3.18, 23.387], [7.503, 4.071, 19.114], [2.021, 7.845, 16.417], [7.796, 7.708, 12.542], [8.332, 4.293, 14.425], [7.859, 6.942, 14.327], [1.256, 8.111, 18.238], [4.533, 9.546, 16.464], [0.969, 3.383, 16.705], [6.474, 5.28, 13.701], [3.542, 1.565, 12.289], [0.159, 5.351, 15.131], [5.419, 4.027, 16.59], [5.011, 5.514, 18.265], [2.068, 5.997, 17.204], [7.712, 2.563, 13.653], [9.798, 7.501, 12.474], [5.772, 5.691, 15.474], [9.776, 2.217, 13.084], [7.279, 0.772, 16.223], [9.498, 5.879, 13.707], [8.162, 0.818, 14.497]]}, "run_times": ["melt and quench of 2 cells with the learned potential PET-MAD, 64 runs (164 atoms): 2,145 to 4,724 s each on 4 vCPUs (AMD EPYC, Intel Xeon).", "r²SCAN relaxation, 127 runs (164 atoms): 98 to 1,416 s each on 16 vCPUs (AMD EPYC, Intel Xeon).", "HSE06 single point, 4 runs (164 atoms): 370 to 740 s each on 16 vCPUs (AMD EPYC, Intel Xeon)."]}